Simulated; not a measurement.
{"formula": "TaPt4Be3", "space_group": "P4/mmm", "property": "optical response and colour of a metal", "method": {"name": "r²SCAN", "program": "dft", "known_error": "In our tests on 21 metals, its reflectance near 633 nm missed the measured one by 4 percentage points in the median, but by 19 to 28 in copper, TiN and AuAl₂, and in an earlier test by 38 in VN."}, "notes": ["The spectrum is that of independent particles, without local fields or spin–orbit coupling. The free electrons' damping isn't calculated, but taken as 0.1 eV. The transitions between bands are smeared by 0.1 eV, and their lifetimes, which would smooth peaks and dips, are left out.", "A reflectance is a flat surface's at normal incidence, and the colour is that of its mirror reflection in daylight. They and ε are means over polarisations. The film is free-standing and has that mean ε, and the sunlight is AM1.5G. The sphere is far smaller than the wavelength, and a value for a range is a mean over photon energy.", "The lowest plasmon is taken as the first energy at which ε₁ rises through zero with an ε₂ under 2, or under 5 if that zero is sharp."], "values": {"unscreened_plasma_energy_of_free_electrons_eV": 5.58, "least_unscreened_plasma_energy_over_polarisations_eV": 4.96, "polarisation_of_plasmon_and_onset": "across c", "lowest_plasmon_eV": null, "interband_onset_eV": null, "reflectance_percent": {"450 nm": 52, "550 nm": 55, "633 nm": 58, "650 nm": 58}, "permittivity_at_633_nm": {"ε1": -2.0, "ε2": 23}, "interband_ε2": {"0.5 eV": 34, "0.75 eV": 26, "1 eV": 27, "1.25 eV": 27, "1.5 eV": 28, "2 eV": 22, "3 eV": 14, "5 eV": 8.5}, "plasmonic_quality_−ε1/ε2_at_633_nm": 0.08, "colour_CIELAB": {"L*": 79, "a*": 1, "b*": 3, "C*": 3}, "sunlight_absorbed_by_an_opaque_piece_percent": 40, "daylight_through_a_10_nm_film_percent": 22, "width_of_hyperbolic_range_eV": 0.0, "absorption_of_a_small_sphere_in_water_um2_per_um3": {"400 to 700 nm": 15, "700 to 1350 nm": 4.9}, "mean_interband_ε2_from_800_to_2500_nm": 28}, "structure": {"cell": {"a": 2.805, "c": 12.7}, "sites": [["Ta", "1a", 0, 0, 0], ["Pt", "2h", 0.5, 0.5, 0.1618], ["Pt", "2h", 0.5, 0.5, 0.388], ["Be", "1b", 0, 0, 0.5], ["Be", "2g", 0, 0, 0.2732]], "relaxed_in": "r²SCAN", "starting_structure": "a guess, made by putting other elements into another crystal's structure, and relaxing or resizing it with learned potentials"}, "ground_state": {"method": "r²SCAN", "program": "dft", "energy_above_hull_meV_per_atom": 0, "magnetic_order": "none"}, "notes_on_the_results": {"notes": ["The free electrons' plasma energy is 5.58 eV (5.9 across c and 5.0 along c). The plasmon is given for light polarised across c, where the crystal conducts best. That polarisation's ε₁ first rises through zero at 3.23 eV, but with an ε₂ of 13 that is too damped to count as a plasmon. That polarisation has no plasmon up to 24 eV.", "For light polarised across c, the ε₂ of the transitions between bands is already over 1 at 0.3 eV, the lowest energy that is looked at, so no onset is given.", "The absorption of a small sphere of it in water has no strong, clear peak between 0.5 and 5 eV, but rises to 52 μm² per μm³ by 5 eV. The sphere's plasmon needs ε₁ near −3.5 and a small ε₂.", "From 5.30 eV to 6.49 eV, ε₁ is negative for one polarisation and positive for another, and that is the widest of several such stretches. But to count as hyperbolic it has to be larger in size than ε₂ in both, and no such range is 0.05 eV wide. Within that stretch it comes nearest at 5.60 eV, where ε is −0.94 + 8.1i across c and 2.5 + 7.5i along c."]}, "run_times": {"this_property": ["r²SCAN single point with independent-particle optics (8 atoms, 576 k-points, 288-point k-mesh for the optics, 105 bands, k·p interpolation between the k-points): 51 s on 4 vCPUs (Intel Xeon)."]}}